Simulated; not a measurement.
{"formula": "La4Cu4O4SeS3", "space_group": "P4mm", "property": "lattice thermal conductivity", "of": {"temperature_K": 600}, "method": {"name": "the phonons' Boltzmann equation with three-phonon, four-phonon and isotope scattering, and wave-like tunnelling between branches, on forces from r²SCAN", "program": "The DFT code, phono3py 4.13 and FourPhonon 1.3, with our own scripts for the force constants", "known_error": "In our tests near 300 K, some in PBEsol, crystals that were too anharmonic for this method or had imaginary modes came out at 0.3 to 4 times the measured value."}, "notes": ["Se and S are ordered here on sites with like surroundings, over which a real sample may mix them at random. The conductivity is the ordered model's. Scattering by disorder is left out, so the disordered alloy's may be several times lower, above all where it mixes unlike masses.", "An element's sites are numbered in the order in which the structure lists them.", "Wavevectors q are in the reciprocal axes of the conventional cell.", "The remaining notes are on the crystal's structure and ground state.", "r²SCAN binds monovalent Cu in oxides too weakly against divalent Cu and the metal, by about 0.1 eV for each Cu atom in our test against measurement. So it makes Cu₂O unstable against CuO and Cu, though the real one is stable.", "r²SCAN puts Cu's and Ag's filled d levels too high, so such a compound's gap is typically 0.6 to 1.1 eV too narrow, and can close."], "caution": "Some of these results are doubtful; see the notes after them.", "structure": {"cell": {"a": 5.662, "c": 8.597}, "sites": [["La", "1a", 0, 0, -0.0023], ["La", "1b", 0.5, 0.5, 0], ["La", "2c", 0.5, 0, 0.2916], ["Cu", "4d", 0.263, 0.263, 0.6541], ["O", "4d", 0.2499, 0.2499, 0.1451], ["Se", "1a", 0, 0, 0.4892], ["S", "1b", 0.5, 0.5, 0.4838], ["S", "2c", 0.5, 0, 0.8068]], "relaxed_in": "r²SCAN", "starting_structure": "a calculated one from the Materials Project"}, "values": {"conductivity_W_per_m_K": null}, "ground_state": {"method": "r²SCAN", "program": "dft", "energy_above_hull_meV_per_atom": 1, "magnetic_order": "none"}, "notes_on_the_results": {"notes": ["The conductivity isn't settled, since at 600 K the calculated widths of its phonons are on average 25.0% of their frequencies, counting none as over 100%, and we trust this perturbation theory only up to 8%. Without four-phonon scattering, whose calculated rates are unsure once they are so high, the mean width would be 11.8%. The fitted force constants give no imaginary phonon.", "The solution itself came to 1.34 W/(m K), as a mean over directions. That and the figures below may be far off, and count as no values. In our tests, crystals that were too anharmonic mostly came out at 0.4 to 0.9 times their measured conductivities, but CuI at 4 times. The force constants were fitted to the forces in 86 randomly displaced supercells, with Born charges found by perturbation theory with r²SCAN.", "By direction, the solution came to 1.71 W/(m K) in the plane of a and b, and 0.60 along c.", "The heat capacity is 2.34 MJ/(m³ K). In displacements as large as classical thermal motion's, the cubic forces are 25% of the harmonic ones. The strongest bonds set that figure, which says little of a loosely held atom. Over all the modes, most of which carry little heat, the phonons' widths are on average 25.0% of their frequencies, and would be 11.8% without four-phonon scattering. Four-phonon collisions make 19% of the scattering of those that carry the heat.", "Half of the heat is carried by phonons below 316 cm⁻¹, and nine tenths below 435, in a spectrum that reaches 554. Half is carried by free paths of over 2.0 nm, in modes that hold 3.3% of the heat capacity. Half is carried by phonons that are faster than 3.2 km/s, and half by those that live longer than 0.55 ps. These medians follow whichever modes still carry the heat, so more scattering can raise them. Those figures are of the mean over directions. In the worst one, half of the heat is carried by modes that hold 0.07% of the heat capacity, and the carriers' velocities have a median component that way of 2.3 km/s, and their lifetimes a median of 5.1 ps. In the best, those are 2.1%, 3.0 km/s and 0.52 ps.", "By frequency, in steps of 50 cm⁻¹ from zero, the shares of the heat are 30, 5, 9, 2, 0, 1, 16, 21, 8 and 5%, with 3% above 500. By branch, counted from the lowest at each wavevector, the first 6 carry 9, 10, 13, 0, 1 and 0%, and the other 42 together 67%.", "These are the 8 modes with the largest shares of the heat on this mesh of 405 wavevectors, each with its number of equivalent wavevectors, its frequency, speed and lifetime, and their joint share: branch 3 at q = (1/9, 0, 0), ×4, 32 cm⁻¹, 4.5 km/s, 9.8 ps, 4.7%; branch 3 at q = (0, 0, 1/5), ×2, 32 cm⁻¹, 4.0 km/s, 16 ps, 3.9%; branch 1 at q = (1/9, 0, 1/5), ×8, 23 cm⁻¹, 2.1 km/s, 12 ps, 2.4%; branch 43 at q = (1/9, 0, 1/5), ×8, 362 cm⁻¹, 10 km/s, 0.62 ps, 2.0%; branch 2 at q = (1/9, 0, 0), ×4, 20 cm⁻¹, 3.0 km/s, 9.1 ps, 2.0%; branch 3 at q = (1/9, 0, 1/5), ×8, 44 cm⁻¹, 3.9 km/s, 2.7 ps, 2.0%; branch 2 at q = (1/9, 0, 1/5), ×8, 27 cm⁻¹, 2.6 km/s, 4.7 ps, 1.5%; branch 1 at q = (1/9, 1/9, 1/5), ×8, 28 cm⁻¹, 2.1 km/s, 6.9 ps, 1.2%. The modes nearest Γ also stand for the longer waves that the mesh misses, so their shares, and those of the lowest frequencies, depend on the mesh. The four-phonon rates are sampled at random, so the lifetime and share of a mode that is scattered mostly that way can be far off.", "It would be 25% higher without four-phonon scattering, the same with one isotope of each element, and 2% lower by relaxation times, which treat every collision as resisting the flow. Tunnelling between modes gives 23% of it, or 0.30 W/(m K), which is left out of the shares of the heat above. Our own correction for the longest sound waves, which phono3py's mesh samples poorly, gives 7% of the conductivity. In grains of 100 nm, whose walls scatter every phonon, it is 1.26 W/(m K), or 94% as much. That includes 0.30 W/(m K) of tunnelling, which was calculated again with the walls' scattering added to the modes' widths. Of the heat in those grains, tunnelling aside, half is carried below 331 cm⁻¹ and nine tenths below 442, and the lowest three branches carry 27%. With tunnelling, the conductivity within such a grain is 1.63 W/(m K) along a, 1.63 along b and 0.50 along c. Tunnelling isn't calculated again for the mean values without four-phonon scattering and with one isotope of each element, but is held at 0.30 W/(m K).", "By the fitted force constants, the lowest optical mode at Γ is 62 cm⁻¹, moving the atoms mostly perpendicular to c, with 60% of its kinetic energy on Cu and 33% on La (16% on La3); and the lowest mode of the waves that double the cell, at Z, is 38 cm⁻¹, moving the atoms mostly perpendicular to c, with 82% of its kinetic energy on La (41% on La3 and 21% on La2). Under 40 cm⁻¹ the fit can be off by tens of cm⁻¹, and can hide a weak instability. A mode can be low because its atoms are heavy, so these shares needn't show which atom is held most loosely.", "At 600 K its phonons are strongly damped. Heat then also shifts their frequencies, which is left out, and can change the value by a third or more.", "A separate calculation of its harmonic spectrum, by frozen waves, found no imaginary mode at its own wavevectors."]}, "run_times": {"this_property": ["Drawing of randomly displaced supercells: 2 s on 4 vCPUs (Intel Xeon).", "r²SCAN single point, 88 runs: from 13 s (64 atoms, 4 k-points) to 50 s (80 atoms, 12 k-points) on 16 vCPUs (AMD EPYC), summing to 35 min.", "r²SCAN single point, 2 runs (48 atoms, 6 k-points): 34 to 35 s each on 4 vCPUs (AMD EPYC).", "r²SCAN DFPT permittivity and Born charges with their ground state (16 atoms, 64 k-points, further k-points of its own for the field's response): 30 s on 16 vCPUs (AMD EPYC).", "phono3py and FourPhonon, phonon Boltzmann transport with three-phonon scattering and randomly sampled four-phonon processes, after a fit of force constants to given forces (16 atoms, 405 three-phonon q-points): 2.6 min on 16 vCPUs (AMD EPYC).", "Together these used 10 vCPU-hours."]}}